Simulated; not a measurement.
{"formula": "MgNi3F8", "space_group": "R-3m", "property": "Bader charges", "method": {"name": "r²SCAN+U+rVV10 (U = 2.4 eV on Ni), with Bader's analysis of the density", "program": "our DFT code", "known_error": "In our tests on over 100 crystals, our DFT code's and VASP's mean charges of an element differed by 0.01 e in the median, and by about 0.3 e at most, in perchlorates, where our DFT code's match a calculation with all the electrons."}, "notes": ["A Bader charge is not an oxidation state: in a salt it's usually smaller, and in an alloy it also counts how the atoms share the space.", "Our own script averages the atoms' charges, and gives any maximum of the density on a bond between two like atoms of a non-metal or metalloid to those atoms.", "The remaining notes are on the crystal's structure and ground state.", "In our tests on five chlorides and bromides, the gap in r²SCAN with a U was up to 1.5 eV too narrow. We have tested no fluoride, whose gap may be several eV too narrow.", "r²SCAN+U+rVV10 can choose the wrong magnetic order, or give one to a crystal that really has none."], "caution": "The crystal's structure or ground state is in some doubt; see the notes after the results.", "values": {"mean_charges_e": {"Mg": 1.79, "Ni": 1.48, "F": -0.78}, "mean_basin_volumes_Å3": {"Mg": 4.6, "Ni": 8.9, "F": 12.8}}, "structure": {"cell": {"a": 6.156, "c": 12.263}, "sites": [["Mg", "3a", 0, 0, 0], ["Ni", "9e", 0.5, 0, 0], ["F", "6c", 0, 0, 0.2547], ["F", "18h", 0.1657, 0.8343, 0.0769]], "relaxed_in": "r²SCAN+U+rVV10 (U = 2.4 eV on Ni)", "starting_structure": "a calculated one from the Alexandria database"}, "ground_state": {"method": "r²SCAN+U+rVV10", "program": "our DFT code", "energy_above_hull_meV_per_atom": 106, "magnetic_order": "ferromagnetic", "kind_of_order_is_decided_in_this_method": false}, "notes_on_the_results": {"notes": ["The remaining notes are on the crystal's structure and ground state.", "The magnetic order is undecided, since the lowest states are too close to rank with confidence.", "The gap depends on the order: in r²SCAN+U+rVV10 and on the same k-points, another state, with opposed spins and no net moment, has a gap that is 0.16 eV wider."]}, "run_times": {"this_property": ["Our DFT code, r²SCAN+U+rVV10 single point with Bader charges (12 atoms, 400 k-points, spin-polarised): 25 s on 16 vCPUs (AMD EPYC)."]}}